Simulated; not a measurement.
{"formula": "CaSe", "space_group": "Fm-3m", "property": "the electronic and static permittivities, Born charges and optical vibrations at Γ", "method": {"name": "the dielectric response, starting from the crystal as relaxed in revPBE", "program": "our DFT code", "run_in": "revPBE", "as_run": ["Our DFT code calculated the response to a field and the vibrations at Γ by perturbation theory in revPBE, for the relaxed crystal. The k-mesh may be coarse for the vibrations. It wasn't refined further, since a small error in their forces would change the static permittivity by under 4%."], "by_quantity": ["birefringence: revPBE, of the electrons alone, at long wavelengths; in size", "refractive index: revPBE, of the electrons alone, at long wavelengths"], "in_general": "Perturbation theory gives the electronic permittivity and, except in most magnets, the Born charges. Where it can't take the ground state's functional, another stands in. Harmonic vibrations give the ions' part. Against measurements, r²SCAN's electronic permittivity was typically 5% off (HSE06's 2%), at worst 31% high or 66% low, and the top frequency 3%. Across 120 crystals, r²SCAN's static permittivity was typically 4% off below 20, and 21% above. Our DFT code gives the electrons' response and force constants. A repeat uses VASP. Our own scripts take slopes where runs give only forces or Berry phases, impose symmetry and sum rules, find the modes, and apply Gonze and Lee's formulas."}, "notes": ["Our DFT code calculated the response to a field and the vibrations at Γ by perturbation theory in revPBE, for the relaxed crystal. The k-mesh may be coarse for the vibrations. It wasn't refined further, since a small error in their forces would change the static permittivity by under 4%."], "values": {"electronic_permittivity": 5.47, "static_permittivity": 13.2, "refractive_index": 2.339, "birefringence": 0, "lowest_optical_vibration_at_Γ_in_cm⁻¹": 159, "highest_vibration_at_Γ_without_the_longitudinal_shift_in_cm⁻¹": 159, "highest_vibration_at_Γ_with_the_longitudinal_shift_in_cm⁻¹": 247}, "structure": {"cell": {"a": 6.021}, "sites": [["Ca", "4a", 0, 0, 0], ["Se", "4b", 0.5, 0.5, 0.5]], "relaxed_in": "revPBE", "starting_structure": "a measured one from the Crystallography Open Database"}, "notes_on_the_results": {"notes": ["Electronic permittivity ε∞, with the ions held: 5.47. Well below the gap and above the vibrations, the mean gives a refractive index of 2.339.", "Born charges in e, as means over directions: Ca +2.40, Se −2.40.", "Static permittivity, with the ions free and the cell held: 13.2. The ions' part comes from the vibration at 159 cm⁻¹, whose kinetic energy is 66% Ca and 34% Se.", "Optical vibrations at Γ, without the longitudinal shift, in cm⁻¹: 159* (×3). Those marked * are infrared-active. With the field that a long polar wave brings, the highest frequency in any direction is 247 cm⁻¹."]}, "run_times": {"this_calculation": ["Our DFT code, revPBE DFPT Γ-point phonons, permittivity and Born charges with their ground state (2 atoms, 6×6×6 k-mesh, 6×6×6 k-mesh for the field's response in a reduced basis): 9 s on 4 vCPUs (Intel Xeon)."]}}